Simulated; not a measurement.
{"conductor": "Ir (fcc)", "grain_boundary": "asymmetric 35.4° boundary (1 -4 1)/(-11 -4 5) (Σ27)", "guest": "C", "series": ["One C atom in each repeat of the asymmetric 35.4° boundary (1 -4 1)/(-11 -4 5) (Σ27) of Ir (fcc)"], "method_of_the_energies": "Plane-wave PAW DFT in our DFT code, at 0 K, without vibrations or spin–orbit coupling. The periodic cell has 200 atoms, and two boundaries about 15 Å apart, which an inversion makes alike. r²SCAN relaxed its atoms (to 0.015 eV/Å, on a coarser mesh, and without the program's test for saddles) and its third vector. The energies are single points on a mesh of 22 k-points in the whole zone, in a single layer along the normal, with a Gaussian smearing of 0.15 eV extrapolated to none, and with the search for lower electronic states on. Those in PBEsol and RPBE are on r²SCAN's structures, scaled evenly to each method's own bulk volume. The plane waves fade out smoothly around 570 eV in r²SCAN, 510 eV in PBEsol and 510 eV in RPBE. The segregation energy is the cost of moving the guest to the boundary from the perfect crystal, so a negative one favours the boundary. In the perfect crystal the guest has the lowest of 3 forms that r²SCAN relaxed, in holes that a learned potential proposed or in an atom's place. That cell is fixed, and has 144 sites and 70 k-points. Any of the host's atoms that are gained or lost count at the bulk's energy. The clean boundary has the same cutoffs and k-points.", "method_of_the_resistance": "Landauer transmission at zero bias between two semi-infinite perfect crystals, from plane-wave PAW DFT in our DFT code, in r²SCAN, PBEsol, LAK (the meta-GGA of Lebeda, Aschebrock and Kümmel) and PBEsol+SOC (with spin–orbit coupling), all on one structure. The junction's potential comes from a slab of 298 atoms, with about 15 Å or more of each crystal, k-points that span 38 Å or more, a Gaussian smearing of 0.1 eV and no search for lower electronic states. Each crystal's potential comes from a bulk run of its own. The plane waves fade out smoothly around 570 eV in r²SCAN, 510 eV in PBEsol, 570 eV in LAK and 510 eV in PBEsol+SOC. The conductance per area, G, is averaged over the electrons' energies at 300 K, with the atoms at rest, and is summed over 50 inequivalent k-points in r²SCAN, on a fixed mesh of 12×8. With G₁ and G₂ the perfect crystals' ballistic conductances, the specific resistance is 1/G − (1/G₁ + 1/G₂)/2, a formula that takes the arriving electrons' directions to be randomised. 1 fΩ m² is 10⁻¹⁵ Ω m². The junction is one boundary of the periodic cell, cut midway to the next on each side, and not relaxed again. The program's second, refined self-consistent run was left out.", "structure_found_by": "The clean boundary is the lowest that r²SCAN relaxed after a search on learned potentials. The learned potential PET-MAD relaxed one C atom in each of 173 of the boundary's holes, which gave 148 unlike sites that lie within 4 Å of its plane and beside a disturbed atom. This series takes that potential's three lowest, and others spread evenly over its ranks. This one was number 3 from the lowest, and r²SCAN relaxed it, with no annealing. The guests repeat with the cell.", "tests": "For three lone O and C atoms at such boundaries in Ru and Cu, finer meshes at the boundary changed the segregation energy by at most 0.025 eV (2.5%). A finer sum over k-points, with 15 Å of each crystal in place of 11, changed the added resistance by at most 3% of itself. Thicker grains weren't tested with a guest. Without one, grains about 1.7 times as thick changed the resistance by 7% in MoSi2, by 4% in Cu and by under 2% in seven other conductors. On 15 ordered grain boundaries in 11 conductors, 25 Å of each crystal in the slab changed the resistance by at most 0.5%. As a second code, SIESTA with TBtrans repeated 21 of our smaller general boundaries and faults in PBEsol, on the same structures and by the same formula. Of those, 9 had guests, and all were drawn at random. Our DFT code's whole resistance differed from SIESTA's by a median 0.9%, and by at most 19%.", "lab_check": "We found no usable measurement of what a known amount of an impurity adds to a boundary's resistance. On elemental metals' clean boundaries this method missed its lab check, as in earlier studies, since real polycrystals resisted up to several times as much. These energies haven't been compared with measurements.", "geometry": {"chosen": "At random, from the boundaries with unlike planes on the two sides that fit a small periodic cell, are turned by over 15° and lie over 10° from a symmetric one, leaving out those near Σ3 to Σ11. It stands for a general boundary, but isn't a draw from a real film's.", "lower grain": {"plane": "(1 -4 1)", "along_x": "[1 0 -1]"}, "upper grain": {"plane": "(-11 -4 5)", "along_x": "[1 -4 -1]"}, "disorientation_deg": 35.4, "that_smallest_equivalent_rotation's_axis_from_the_boundary's_normal_deg": 18, "sigma": 27, "largest_strain_of_either_grain_in_the_plane_percent": 0.0, "r²SCAN_lattice_constants_A": [3.845, 3.845, 3.845]}, "doubts": ["Some of these results are doubtful; see the notes after them."], "guests_per_nm2": 1.06, "segregation_energy_eV": {"r²SCAN": -2.4, "PBEsol": -2.2, "RPBE": -2.09}, "resistance": {"r²SCAN": {"specific_resistance_fOhm_m2": 0.678, "conductance_per_fOhm_m2": 0.8555, "perfect_crystal's_ballistic_conductance_per_fOhm_m2": {"lower grain": 2.06, "upper grain": 2.02}, "percent_of_channels_reflected": {"lower grain": 58.4, "upper grain": 57.5}, "percent_that_must_reflect_for_want_of_a_channel_at_the_same_wavevector_of_this_cell": {"lower grain": 5.0, "upper grain": 3.0}, "change_in_the_resistance_on_every_other_k_point_percent": 0.9}, "PBEsol": {"specific_resistance_fOhm_m2": 0.662, "conductance_per_fOhm_m2": 0.8696, "perfect_crystal's_ballistic_conductance_per_fOhm_m2": {"lower grain": 2.07, "upper grain": 2.03}, "percent_of_channels_reflected": {"lower grain": 58.0, "upper grain": 57.2}, "percent_that_must_reflect_for_want_of_a_channel_at_the_same_wavevector_of_this_cell": {"lower grain": 5.0, "upper grain": 3.0}, "change_in_the_resistance_on_every_other_k_point_percent": 0.5}, "LAK": {"specific_resistance_fOhm_m2": 0.712, "conductance_per_fOhm_m2": 0.8257, "perfect_crystal's_ballistic_conductance_per_fOhm_m2": {"lower grain": 2.02, "upper grain": 1.98}, "percent_of_channels_reflected": {"lower grain": 59.1, "upper grain": 58.4}, "percent_that_must_reflect_for_want_of_a_channel_at_the_same_wavevector_of_this_cell": {"lower grain": 5.0, "upper grain": 3.0}, "change_in_the_resistance_on_every_other_k_point_percent": 1.3}, "PBEsol+SOC": {"specific_resistance_fOhm_m2": 0.692, "conductance_per_fOhm_m2": 0.8264, "perfect_crystal's_ballistic_conductance_per_fOhm_m2": {"lower grain": 1.94, "upper grain": 1.93}, "percent_of_channels_reflected": {"lower grain": 57.4, "upper grain": 57.1}, "percent_that_must_reflect_for_want_of_a_channel_at_the_same_wavevector_of_this_cell": {"lower grain": 4.0, "upper grain": 3.0}, "change_in_the_resistance_on_every_other_k_point_percent": -0.2}}, "its_range_across_methods_as_percent_of_their_mean": 7.2, "resistivity_that_one_such_boundary_across_a_line_every_10_nm_would_add_uOhm_cm": {"r²SCAN": 6.78, "PBEsol": 6.62, "LAK": 7.12, "PBEsol+SOC": 6.92}, "the_clean_boundary": {"r²SCAN_energy_J_m2": 1.98, "specific_resistance_fOhm_m2": {"r²SCAN": 0.622, "PBEsol": 0.611, "LAK": 0.649, "PBEsol+SOC": 0.649}}, "added_resistance": {"fOhm_m2": {"r²SCAN": 0.055, "PBEsol": 0.052, "LAK": 0.063, "PBEsol+SOC": 0.044}, "as_percent_of_the_clean": {"r²SCAN": 8.9, "PBEsol": 8.5, "LAK": 9.6, "PBEsol+SOC": 6.7}, "agreement": "Every method has the resistance rise.", "fOhm_m2_on_every_other_k_point": {"r²SCAN": 0.052, "PBEsol": 0.049, "LAK": 0.061, "PBEsol+SOC": 0.041}}, "the_boundary": {"about": "In r²SCAN, against the perfect crystal with as many atoms. An atom is disturbed if its dozen or so nearest neighbours lie, as a root mean square, over 0.27 Å from their places on either side. Those counts, the distances and the holes are of the host's atoms alone. A guest's neighbours reach to 1.25 times its shortest bond to another element, allowing for the atoms' sizes.", "guests": [{"height_over_the_boundary's_plane_A": -0.8, "neighbours_A": [["Ir", 1.91], ["Ir", 2.0], ["Ir", 2.03], ["Ir", 2.03]], "Voronoi_volume_A3": 12.4, "Bader_charge_e": -0.47}], "the_guest_in_the_bulk": {"sort": "an added atom", "neighbours_A": [["Ir", 2.03], ["Ir", 2.03], ["Ir", 2.03], ["Ir", 2.03], ["Ir", 2.03], ["Ir", 2.03]], "Voronoi_volume_A3": 8.4, "Bader_charge_e": -0.67}, "farthest_that_a_host_atom_moved_A": 1.22, "with_the_guests": {"repeat's_area_A2": 94.1, "excess_volume_A3_per_A2": 0.44, "disturbed_atoms_per_nm2": 36.1, "thickness_of_their_layer_A": 5.9, "change_in_pairs_within_3.28_A_per_nm2": {"Ir–Ir": -28.7}, "shortest_distances_A": {"Ir–Ir": {"here": 2.47, "in_the_bulk": 2.72}}, "roomiest_hole's_distance_to_its_atoms_A": {"here": 2.19, "in_the_bulk": 1.92}}, "clean": {"repeat's_area_A2": 94.1, "excess_volume_A3_per_A2": 0.39, "disturbed_atoms_per_nm2": 39.3, "thickness_of_their_layer_A": 6.6, "change_in_pairs_within_3.28_A_per_nm2": {"Ir–Ir": -24.4}, "shortest_distances_A": {"Ir–Ir": {"here": 2.48, "in_the_bulk": 2.72}}, "roomiest_hole's_distance_to_its_atoms_A": {"here": 2.18, "in_the_bulk": 1.92}}}, "structure": {"repeat_in_the_plane_A": [[8.1564, 0.0, 0.0], [2.7188, 11.5349, 0.0]], "lower_crystal": {"fills_the_heights_below_A": 0.0, "vectors_A": [[-2.7188, 0.0, 0.0], [0.0, -11.5349, 0.0], [1.3594, -4.4858, 0.4531]], "atoms_A": [["Ir", 0.68, 2.243, -0.227]]}, "atoms_between_A": [["Ir", 10.218, 9.296, 0.25], ["Ir", 7.484, 9.305, 0.273], ["Ir", 4.766, 9.3, 0.287], ["Ir", 6.113, 4.792, 0.622], ["Ir", 8.82, 4.817, 0.671], ["Ir", 3.415, 4.811, 0.671], ["Ir", 2.024, 0.307, 1.11], ["Ir", 4.747, 0.332, 1.129], ["Ir", 7.48, 0.316, 1.14], ["Ir", 8.841, 7.381, 1.57], ["Ir", 3.402, 7.384, 1.625], ["Ir", 6.115, 7.371, 1.639], ["Ir", 7.442, 2.861, 1.978], ["Ir", 4.76, 2.869, 1.985], ["Ir", 2.031, 2.876, 2.001], ["Ir", 8.879, 9.89, 2.508], ["Ir", 6.101, 9.933, 2.546], ["Ir", 3.442, 9.93, 2.561], ["Ir", 2.017, 5.427, 2.897], ["Ir", 7.464, 5.451, 2.898], ["Ir", 4.776, 5.445, 2.934], ["Ir", 6.141, 0.966, 3.369], ["Ir", 3.337, 0.974, 3.389], ["Ir", 0.682, 0.973, 3.429], ["Ir", 2.03, 7.983, 3.887], ["Ir", 7.48, 8.069, 3.973], ["Ir", 4.75, 8.127, 4.161], ["Ir", 8.735, 3.506, 4.186], ["Ir", 3.421, 3.512, 4.213], ["Ir", 6.105, 3.485, 4.269], ["Ir", 7.516, 10.666, 4.597], ["Ir", 10.233, 10.602, 4.734], ["Ir", 4.727, 10.772, 4.93], ["Ir", 3.378, 6.075, 5.076], ["Ir", 8.84, 6.042, 5.171], ["Ir", 6.118, 6.047, 5.29], ["Ir", 4.725, 1.645, 5.521], ["C", 6.215, 8.02, 5.566], ["Ir", 7.478, 1.608, 5.66], ["Ir", 1.899, 3.807, 6.247], ["Ir", 3.001, 8.406, 6.338], ["Ir", 7.455, 4.162, 6.518], ["Ir", 4.841, 4.069, 6.599], ["Ir", 8.843, 9.711, 6.666], ["Ir", 1.725, 1.246, 6.861], ["Ir", 6.605, 11.165, 6.887], ["Ir", 6.561, 8.549, 7.371], ["Ir", 8.967, 7.239, 7.481], ["Ir", 3.031, 5.745, 7.53], ["Ir", 4.41, 10.158, 7.704], ["Ir", 7.589, 0.18, 7.871], ["Ir", 5.318, 1.665, 8.049], ["Ir", 3.063, 3.121, 8.349], ["Ir", 6.696, 6.091, 8.448], ["Ir", 8.973, 4.69, 8.494], ["Ir", 4.427, 7.645, 8.676], ["Ir", 2.175, 9.155, 8.795], ["Ir", 8.066, 10.64, 8.994], ["Ir", 3.063, 0.611, 9.161], ["Ir", 0.794, 2.055, 9.271], ["Ir", 6.712, 3.572, 9.316], ["Ir", 4.463, 5.081, 9.567], ["Ir", 2.135, 6.62, 9.776], ["Ir", 8.016, 8.067, 9.86], ["Ir", 5.791, 9.563, 10.026], ["Ir", 3.522, 11.054, 10.148], ["Ir", 6.696, 1.029, 10.283], ["Ir", 4.466, 2.521, 10.514], ["Ir", 2.172, 4.015, 10.68], ["Ir", 8.036, 5.523, 10.819], ["Ir", 5.8, 7.003, 10.919], ["Ir", 3.521, 8.504, 11.093], ["Ir", 9.406, 9.989, 11.239], ["Ir", 7.154, 11.49, 11.394], ["Ir", 2.158, 1.451, 11.557], ["Ir", 8.034, 2.941, 11.66], ["Ir", 5.793, 4.446, 11.831], ["Ir", 3.528, 5.943, 11.989], ["Ir", 9.403, 7.448, 12.171], ["Ir", 7.14, 8.933, 12.287], ["Ir", 4.883, 10.427, 12.435], ["Ir", 8.056, 0.378, 12.578], ["Ir", 5.807, 1.875, 12.747], ["Ir", 3.534, 3.371, 12.903], ["Ir", 1.248, 4.869, 13.043], ["Ir", 7.148, 6.37, 13.213], ["Ir", 4.887, 7.86, 13.344], ["Ir", 2.621, 9.354, 13.497], ["Ir", 8.512, 10.849, 13.66], ["Ir", 3.518, 0.815, 13.8], ["Ir", 1.242, 2.311, 13.944], ["Ir", 7.155, 3.802, 14.124], ["Ir", 4.889, 5.288, 14.248], ["Ir", 2.612, 6.792, 14.395], ["Ir", 8.507, 8.293, 14.577], ["Ir", 6.242, 9.783, 14.715], ["Ir", 3.975, 11.272, 14.847], ["Ir", 7.152, 1.24, 15.015], ["Ir", 4.889, 2.727, 15.166], ["Ir", 2.617, 4.222, 15.305]], "upper_crystal": {"fills_the_heights_above_A": 15.39, "vectors_A": [[8.1564, 0.0, 0.0], [2.7188, 11.5349, 0.0], [-2.2657, 1.4953, 0.151]], "atoms_A": [["Ir", 2.618, 4.228, 15.315]]}}, "notes_on_the_results": {"doubts": ["The host has changed its form, which the added resistance includes. With the guests taken out again, r²SCAN relaxes it to 0.38 eV a repeat above the clean form, where it has 0.663 fΩ m² against the clean form's 0.622."]}, "run_times": ["relaxations of the guest in the boundary's holes, on the learned potential PET-MAD (200 atoms): 904 s on 32 vCPUs (AMD EPYC).", "r²SCAN relaxation of the boundary with its guest, in our DFT code (200 atoms): 21 s on one H100.", "r²SCAN relaxation of the clean boundary, in our DFT code (198 atoms): 70 s on 32 vCPUs (AMD EPYC).", "relaxations of the guest in the perfect crystal's holes, on the learned potential PET-MAD (145 atoms): 71 s on 32 vCPUs (AMD EPYC).", "r²SCAN relaxation of the guest in the perfect crystal, in our DFT code, 3 runs (144 to 145 atoms): 13 to 32 s each on one H200.", "r²SCAN single point of the perfect supercell, in our DFT code, 2 runs (144 atoms): 12 to 70 s each on one H200.", "r²SCAN single point of the guest in the perfect crystal, in our DFT code (145 atoms): 108 s on one H200.", "PBEsol relaxation of the bulk, in our DFT code (1 atoms): 6 s on 16 vCPUs (AMD EPYC).", "PBEsol single point of the guest in the perfect crystal, in our DFT code (145 atoms): 63 s on one H200.", "PBEsol single point of the perfect supercell, in our DFT code (144 atoms): 47 s on one H200.", "RPBE relaxation of the bulk, in our DFT code (1 atoms): 9 s on 16 vCPUs (AMD EPYC).", "RPBE single point of the guest in the perfect crystal, in our DFT code (145 atoms): 61 s on one H200.", "RPBE single point of the perfect supercell, in our DFT code (144 atoms): 40 s on one H200.", "r²SCAN single point of the bicrystal with its guests, in our DFT code (200 atoms): 81 s on one H100.", "r²SCAN single points of the grains' perfect crystals, in our DFT code (1 atoms): 15 s on one H200.", "PBEsol single point of the bicrystal with its guests, in our DFT code (200 atoms): 850 s on 32 vCPUs (AMD EPYC).", "PBEsol single points of the grains' perfect crystals, in our DFT code (1 atoms): 12 s on one H100.", "RPBE single point of the bicrystal with its guests, in our DFT code (200 atoms): 692 s on 32 vCPUs (AMD EPYC).", "RPBE single points of the grains' perfect crystals, in our DFT code (1 atoms): 11 s on one H100.", "r²SCAN single point of the bicrystal, in our DFT code (198 atoms): 78 s on one H200.", "PBEsol single point of the bicrystal, in our DFT code (198 atoms): 35 s on one H100.", "RPBE single point of the bicrystal, in our DFT code (198 atoms): 37 s on one H100.", "r²SCAN transmission in our DFT code, 3 runs (297 to 298 atoms): 261 to 278 s each on one H100.", "PBEsol transmission in our DFT code, 2 runs (297 to 298 atoms): 232 to 238 s each on one H100.", "LAK transmission in our DFT code, 2 runs (297 to 298 atoms): 265 to 273 s each on one H100.", "transmission in our DFT code, with no result as it ran out of memory, 2 runs: 160 to 172 s each on one H100.", "PBEsol+SOC transmission in our DFT code, in which at least one calculation stopped for want of memory, 2 runs: 3 to 10 s each on 32 vCPUs (AMD EPYC, Intel Xeon).", "PBEsol+SOC transmission in our DFT code, 2 runs (297 to 298 atoms): 2,487 to 2,638 s each on one H100.", "r²SCAN relaxation of the boundary with its guests taken out again, in our DFT code (198 atoms): 250 s on 32 vCPUs (AMD EPYC)."]}